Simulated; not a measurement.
{"material": "MgRh on 4H-SiC(0001)", "family": "contacts to silicon carbide", "design": {"semiconductor": "4H-SiC", "face": "(0001)", "contact": "MgRh"}, "name": "MgRh on 4H-SiC(0001)", "semiconductor": "4H-SiC", "semiconductor_face": "(0001)", "contact": "MgRh", "contact_structure": "relaxed from COD 1539836", "contact_space_group": "Pm-3m", "spin": "none, so any magnetic order is left out", "terminating_element": null, "segregated_element": null, "method": "Periodic cells of alternating semiconductor and contact, each with two interfaces and its own orientation of the contact, which takes the strain. The learned potential PET-MAD chose each cell's endings and arrangement. Our DFT code then relaxed all but the semiconductor's middle in r²SCAN (PAW, 480 eV). A barrier joins r²SCAN's Fermi level to the bulk's HSE06 band edges through the electrostatic potential in that middle, with spin–orbit coupling in the valence edge. It is the named face's, and the interface energy is the mean of that face's and the opposite one's. The interface energy is against the bulk semiconductor and the strained contact, whose strain energy is the learned potential's, at the chemical potentials given, which are in the middle of any range that is left free, and against the pure element for any added atoms. That with no reservoir has each cell at the potentials that favour it least, of those that the two crystals allow. A relaxation has settled once its forces are under 0.12 eV/Å and the next step promises under 0.03 eV, or once they are under 0.35 eV/Å and two steps have gained under 0.03 eV.", "check_against_measurements": {"summary": "This method failed its comparison with measurements on such contacts. Against 8 published barriers of cleanly laid or reacted contacts on bare 6H-SiC, it was 0.39 eV off (root mean square), and 0.18 eV too high on average. Seven more, on oxygen-covered 3C-SiC, were 0.71 eV too low. Over all 15, the difference between two contacts was 0.51 eV off, which is worse than the 0.41 eV of predicting none, and had the right sign in only 12 of 23 pairs that differ by 0.2 eV or more. Most compounds, and interface energies, are unchecked. The calculated gaps are 0.11 to 0.14 eV under the measured ones in Hara's thesis (Kyoto University). So these values are this method's, and aren't known to be a real contact's.", "properties": {}}, "notes": ["with one cell, the barrier is that of the arrangement found, and another search could give a different one", "on this polar face the barrier is rough, as the potential's slope in the semiconductor's middle is followed in a straight line to the face", "every interface is clean and at 0 K; the search lets the outer 3 to 4 Å of each crystal mix, which for a reactive metal can take up most or all of the contact, as that may be only 11 Å thick", "the search is short and can miss the lowest arrangement, and the barriers have no image lowering or band bending", "the k-mesh is shifted to leave out the zone's centre, so states at a band's very edge aren't sampled; a negative barrier means that the Fermi level lies in the band, and its size is rough", "VASP supplied the band edges' small steps from the k-mesh to the true extrema, and the spin–orbit shift", "the search could add or remove outer atoms, so the element that meets the contact needn't be the one that usually ends this face"], "electron_barrier_eV": 1.32, "hole_barrier_eV": 1.81, "hse06_band_gap_eV": 3.14, "interface_energy_J_per_m2": 1.14, "interface_energy_with_no_reservoir_J_per_m2": 1.83, "values_are": "means over the cells", "cells_without_a_result": 0, "barrier_standard_error_eV": 0.27, "barrier_standard_error_is": "from the 0.27 eV by which such a contact's cells usually scatter", "chemical_potentials_against_the_elements_eV": {"Si": -0.36, "C": -0.36, "Mg": -0.47, "Rh": -0.47}, "cells": [{"contact_face": "(111)", "contact_strains_percent": [5.6, 5.6], "area_angstrom2": 73.7, "formula": "C72Mg28Rh34Si82", "electron_barrier_eV": 1.32, "hole_barrier_eV": 1.81, "interface_energy_J_per_m2": 1.14, "rough_electron_barrier_at_the_opposite_face_eV": 1.8, "k_mesh": [4, 4, 1], "largest_force_eV_per_angstrom": 0.131, "relaxation_settled": true, "thickest_mixed_layer_angstrom": 1.4, "contact_atoms": 62, "contact_atoms_over_3.6_angstrom_from_the_semiconductors": 33, "structure_from_the_learned_potential": {"lattice_angstrom": [[9.227, 0.0, 0.0], [-4.614, 7.991, 0.0], [-6.343, 3.877, 35.965]], "species": ["Mg", "Mg", "Mg", "Mg", "Rh", "Rh", "Rh", "Mg", "Mg", "Mg", "Mg", "Rh", "Rh", "Rh", "Rh", "Rh", "Si", "Si", "Si", "Si", "Si", "Si", "Si", "Rh", "Si", "Si", "Rh", "C", "C", "C", "C", "C", "C", "C", "C", "C", "Si", "Si", "Si", "Si", "Si", "Si", "Si", "Si", "Si", "C", "C", "C", "C", "C", "C", "C", "C", "C", "Si", "Si", "Si", "Si", "Si", "Si", "Si", "Si", "Si", "C", "C", "C", "C", "C", "C", "C", "C", "C", "Si", "Si", "Si", "Si", "Si", "Si", "Si", "Si", "Si", "C", "C", "C", "C", "C", "C", "C", "C", "C", "Si", "Si", "Si", "Si", "Si", "Si", "Si", "Si", "Si", "C", "C", "C", "C", "C", "C", "C", "C", "C", "Si", "Si", "Si", "Si", "Si", "Si", "Si", "Si", "Si", "C", "C", "C", "C", "C", "C", "C", "C", "C", "Si", "Si", "Si", "Si", "Si", "Si", "Si", "Si", "Si", "C", "C", "C", "C", "C", "C", "C", "C", "C", "Si", "Si", "Si", "Si", "Si", "Si", "Si", "Si", "Si", "C", "C", "C", "C", "C", "C", "C", "C", "C", "Si", "Si", "Si", "Si", "Si", "Si", "Si", "Si", "Si", "Rh", "Rh", "Mg", "Rh", "Rh", "Rh", "Mg", "Mg", "Mg", "Si", "Rh", "Rh", "Rh", "Mg", "Mg", "Mg", "Mg", "Rh", "Rh", "Rh", "Rh", "Mg", "Mg", "Mg", "Mg", "Rh", "Rh", "Rh", "Rh", "Mg", "Mg", "Mg", "Mg", "Rh", "Rh", "Rh", "Rh", "Mg", "Mg", "Mg", "Mg", "Rh", "Rh", "Rh", "Rh"], "cartesian_positions_angstrom": [[1.548, 2.664, -14.138], [-0.83, 6.615, -14.023], [6.171, 2.671, -14.092], [3.867, 6.658, -14.101], [3.841, 1.31, -13.234], [1.531, 5.325, -13.262], [6.152, 5.326, -13.044], [3.853, 3.997, -12.651], [-0.694, 3.854, -12.345], [1.45, 0.134, -12.341], [1.379, 7.892, -12.324], [1.709, 2.76, -11.443], [-1.105, 6.462, -11.284], [5.899, 2.987, -11.262], [3.997, 6.274, -11.26], [8.162, 1.158, -11.132], [3.873, 1.789, -11.044], [1.936, 5.122, -11.065], [-1.964, 4.569, -10.004], [-3.178, 6.671, -10.004], [4.824, 4.558, -9.888], [6.246, 1.428, -9.693], [2.816, 7.351, -9.693], [0.329, 4.516, -9.633], [0.413, 2.013, -9.63], [0.229, 7.227, -9.612], [2.538, 0.689, -9.629], [4.608, 4.434, -7.991], [-3.055, 7.12, -7.985], [-1.509, 4.446, -7.985], [6.163, 1.754, -7.855], [3.063, 7.121, -7.854], [1.508, 4.441, -7.795], [3.065, 1.746, -7.794], [0.024, 7.115, -7.765], [0.015, 1.783, -7.787], [3.047, 3.533, -7.359], [6.162, 3.554, -7.325], [4.622, 6.22, -7.325], [-1.537, 6.214, -7.284], [0.009, 3.555, -7.205], [1.547, 0.89, -7.205], [1.546, 6.185, -7.2], [4.594, 0.907, -7.2], [7.709, 0.897, -7.207], [1.549, 6.218, -5.315], [4.622, 0.895, -5.315], [3.08, 3.554, -5.392], [4.62, 6.213, -5.4], [7.691, 0.888, -5.329], [6.154, 3.557, -5.4], [-1.543, 6.212, -5.37], [1.531, 0.87, -5.315], [-0.018, 3.553, -5.314], [3.084, 7.1, -4.725], [6.153, 1.783, -4.725], [4.608, 4.435, -4.756], [-3.078, 7.093, -4.728], [-0.002, 1.774, -4.713], [-1.547, 4.442, -4.727], [0.002, 7.104, -4.725], [3.075, 1.782, -4.732], [1.544, 4.434, -4.732], [3.076, 7.103, -2.836], [6.152, 1.776, -2.836], [4.614, 4.44, -2.836], [-3.076, 7.103, -2.836], [0.0, 1.776, -2.836], [-1.538, 4.44, -2.836], [0.0, 7.103, -2.836], [3.076, 1.776, -2.836], [1.538, 4.44, -2.836], [0.0, 0.0, -2.205], [7.69, 2.664, -2.205], [6.152, 5.327, -2.205], [-1.538, 7.991, -2.205], [1.538, 2.664, -2.205], [0.0, 5.327, -2.205], [1.538, 7.991, -2.205], [4.614, 2.664, -2.205], [3.076, 5.327, -2.205], [0.0, 0.0, -0.312], [7.69, 2.664, -0.312], [6.152, 5.327, -0.312], [-1.538, 7.991, -0.312], [1.538, 2.664, -0.312], [0.0, 5.327, -0.312], [1.538, 7.991, -0.312], [4.614, 2.664, -0.312], [3.076, 5.327, -0.312], [3.076, 7.103, 0.312], [6.152, 1.776, 0.312], [4.614, 4.44, 0.312], [-3.076, 7.103, 0.312], [0.0, 1.776, 0.312], [-1.538, 4.44, 0.312], [0.0, 7.103, 0.312], [3.076, 1.776, 0.312], [1.538, 4.44, 0.312], [3.076, 7.103, 2.199], [6.152, 1.776, 2.199], [4.614, 4.44, 2.199], [-3.076, 7.103, 2.199], [0.0, 1.776, 2.199], [-1.538, 4.44, 2.199], [0.0, 7.103, 2.199], [3.076, 1.776, 2.199], [1.538, 4.44, 2.199], [1.538, 6.215, 2.83], [4.614, 0.888, 2.83], [3.076, 3.552, 2.83], [4.614, 6.215, 2.83], [7.69, 0.888, 2.83], [6.152, 3.552, 2.83], [-1.538, 6.215, 2.83], [1.538, 0.888, 2.83], [0.0, 3.552, 2.83], [1.539, 6.215, 4.73], [4.618, 0.886, 4.729], [3.071, 3.553, 4.726], [4.615, 6.22, 4.717], [7.694, 0.891, 4.73], [6.156, 3.556, 4.73], [-1.538, 6.211, 4.729], [1.535, 0.892, 4.725], [0.001, 3.553, 4.734], [3.08, 7.103, 5.342], [6.158, 1.78, 5.349], [4.609, 4.446, 5.332], [-3.076, 7.107, 5.338], [-0.0, 1.781, 5.361], [-1.531, 4.436, 5.367], [-0.003, 7.096, 5.352], [3.076, 1.774, 5.341], [1.534, 4.442, 5.362], [4.604, 4.455, 7.211], [3.08, 1.768, 7.223], [-3.076, 7.109, 7.223], [3.084, 7.1, 7.235], [-0.008, 7.092, 7.242], [6.157, 1.782, 7.243], [1.53, 4.442, 7.264], [0.003, 1.786, 7.269], [-1.526, 4.433, 7.278], [4.603, 2.683, 7.823], [1.529, 7.982, 7.832], [6.147, 5.331, 7.828], [-4.604, 7.996, 7.857], [3.066, 5.323, 7.871], [-1.538, 7.989, 7.874], [1.566, 2.663, 7.881], [7.686, 2.658, 7.924], [0.006, 5.339, 7.943], [4.588, 2.723, 9.688], [1.517, 7.969, 9.698], [6.14, 5.33, 9.704], [-4.59, 8.004, 9.745], [-1.545, 7.978, 9.768], [3.052, 5.33, 9.762], [1.622, 2.654, 9.775], [7.673, 2.646, 9.896], [-0.0, 5.355, 9.896], [3.051, 7.133, 10.294], [5.97, 1.707, 10.355], [4.634, 4.468, 10.376], [0.116, 1.803, 10.417], [-3.05, 7.06, 10.392], [-1.568, 4.489, 10.434], [3.183, 1.738, 10.499], [1.499, 4.385, 10.533], [-0.007, 7.205, 10.563], [4.556, 7.928, 12.01], [3.11, 5.43, 12.012], [7.577, 2.21, 12.206], [4.748, 1.013, 12.334], [-2.73, 5.236, 12.339], [1.007, 2.956, 12.532], [-2.288, 8.009, 13.131], [4.415, 3.551, 13.192], [2.121, 7.64, 13.241], [-0.709, 4.261, 13.422], [-0.252, 6.498, 13.862], [4.372, 6.439, 14.16], [6.639, 2.726, 14.319], [-0.204, 1.187, 14.749], [2.063, 5.098, 14.766], [4.483, 1.14, 15.033], [-2.6, 5.348, 15.003], [4.435, 3.909, 15.807], [2.147, 7.864, 15.784], [-0.267, 3.906, 15.685], [-2.528, 7.884, 15.753], [-0.168, 6.529, 16.604], [2.127, 2.549, 16.565], [4.393, 6.546, 16.721], [6.734, 2.516, 16.819], [2.105, 5.17, 17.448], [4.411, 1.208, 17.587], [-2.484, 5.192, 17.537], [-0.154, 1.233, 17.394], [-2.489, 7.871, 18.317], [-0.159, 3.876, 18.396], [2.113, 7.847, 18.394], [4.405, 3.868, 18.406], [-0.182, 6.532, 19.266], [2.133, 2.543, 19.248], [4.427, 6.516, 19.28], [6.73, 2.543, 19.351], [-0.175, 1.212, 20.013], [-2.476, 5.208, 20.089], [4.422, 1.2, 20.216], [2.112, 5.196, 20.14], [-2.511, 7.864, 20.857], [-0.253, 3.822, 21.044], [2.15, 7.914, 20.998], [4.477, 3.868, 21.01]]}, "structure_relaxed_in_r2scan": {"lattice_angstrom": [[9.227, 0.0, 0.0], [-4.614, 7.991, 0.0], [-6.318, 3.875, 35.927]], "species": ["Mg", "Mg", "Mg", "Mg", "Rh", "Rh", "Rh", "Mg", "Mg", "Mg", "Mg", "Rh", "Rh", "Rh", "Rh", "Rh", "Si", "Si", "Si", "Si", "Si", "Si", "Si", "Rh", "Si", "Si", "Rh", "C", "C", "C", "C", "C", "C", "C", "C", "C", "Si", "Si", "Si", "Si", "Si", "Si", "Si", "Si", "Si", "C", "C", "C", "C", "C", "C", "C", "C", "C", "Si", "Si", "Si", "Si", "Si", "Si", "Si", "Si", "Si", "C", "C", "C", "C", "C", "C", "C", "C", "C", "Si", "Si", "Si", "Si", "Si", "Si", "Si", "Si", "Si", "C", "C", "C", "C", "C", "C", "C", "C", "C", "Si", "Si", "Si", "Si", "Si", "Si", "Si", "Si", "Si", "C", "C", "C", "C", "C", "C", "C", "C", "C", "Si", "Si", "Si", "Si", "Si", "Si", "Si", "Si", "Si", "C", "C", "C", "C", "C", "C", "C", "C", "C", "Si", "Si", "Si", "Si", "Si", "Si", "Si", "Si", "Si", "C", "C", "C", "C", "C", "C", "C", "C", "C", "Si", "Si", "Si", "Si", "Si", "Si", "Si", "Si", "Si", "C", "C", "C", "C", "C", "C", "C", "C", "C", "Si", "Si", "Si", "Si", "Si", "Si", "Si", "Si", "Si", "Rh", "Rh", "Mg", "Rh", "Rh", "Rh", "Mg", "Mg", "Mg", "Si", "Rh", "Rh", "Rh", "Mg", "Mg", "Mg", "Mg", "Rh", "Rh", "Rh", "Rh", "Mg", "Mg", "Mg", "Mg", "Rh", "Rh", "Rh", "Rh", "Mg", "Mg", "Mg", "Mg", "Rh", "Rh", "Rh", "Rh", "Mg", "Mg", "Mg", "Mg", "Rh", "Rh", "Rh", "Rh"], "cartesian_positions_angstrom": [[1.556, 2.665, -14.096], [-0.809, 6.622, -14.032], [6.169, 2.681, -14.09], [3.868, 6.669, -14.094], [3.844, 1.318, -13.225], [1.538, 5.322, -13.264], [6.199, 5.366, -13.044], [3.895, 4.006, -12.643], [-0.684, 3.873, -12.334], [1.486, 0.13, -12.317], [1.364, 7.877, -12.352], [1.784, 2.804, -11.411], [-1.083, 6.458, -11.274], [5.967, 3.046, -11.256], [4.077, 6.29, -11.266], [8.174, 1.144, -11.116], [3.955, 1.819, -11.046], [2.009, 5.154, -11.08], [-1.927, 4.593, -9.945], [-3.138, 6.674, -9.94], [4.864, 4.578, -9.86], [6.242, 1.456, -9.7], [2.853, 7.338, -9.708], [0.412, 4.537, -9.654], [0.422, 2.035, -9.625], [0.212, 7.329, -9.621], [2.584, 0.739, -9.663], [4.604, 4.432, -7.978], [-3.068, 7.11, -7.959], [-1.527, 4.447, -7.959], [6.166, 1.755, -7.855], [3.061, 7.127, -7.865], [1.501, 4.446, -7.807], [3.063, 1.737, -7.808], [0.025, 7.12, -7.773], [0.012, 1.786, -7.795], [3.045, 3.532, -7.352], [6.153, 3.55, -7.304], [4.61, 6.214, -7.307], [-1.537, 6.218, -7.273], [0.001, 3.555, -7.203], [1.54, 0.889, -7.207], [1.543, 6.197, -7.205], [4.601, 0.904, -7.196], [7.706, 0.899, -7.206], [1.548, 6.217, -5.321], [4.621, 0.895, -5.316], [3.073, 3.549, -5.392], [4.616, 6.212, -5.39], [7.691, 0.887, -5.329], [6.151, 3.555, -5.387], [-1.542, 6.213, -5.366], [1.53, 0.872, -5.32], [-0.017, 3.552, -5.317], [3.081, 7.1, -4.723], [6.152, 1.782, -4.722], [4.604, 4.434, -4.752], [-3.079, 7.095, -4.726], [-0.002, 1.774, -4.712], [-1.546, 4.442, -4.725], [0.002, 7.104, -4.724], [3.074, 1.781, -4.73], [1.542, 4.435, -4.73], [3.076, 7.103, -2.836], [6.152, 1.776, -2.836], [4.614, 4.44, -2.836], [-3.076, 7.103, -2.836], [0.0, 1.776, -2.836], [-1.538, 4.44, -2.836], [0.0, 7.103, -2.836], [3.076, 1.776, -2.836], [1.538, 4.44, -2.836], [0.0, 0.0, -2.205], [7.69, 2.664, -2.205], [6.152, 5.327, -2.205], [-1.538, 7.991, -2.205], [1.538, 2.664, -2.205], [0.0, 5.327, -2.205], [1.538, 7.991, -2.205], [4.614, 2.664, -2.205], [3.076, 5.327, -2.205], [0.0, 0.0, -0.312], [7.69, 2.664, -0.312], [6.152, 5.327, -0.312], [-1.538, 7.991, -0.312], [1.538, 2.664, -0.312], [0.0, 5.327, -0.312], [1.538, 7.991, -0.312], [4.614, 2.664, -0.312], [3.076, 5.327, -0.312], [3.076, 7.103, 0.312], [6.152, 1.776, 0.312], [4.614, 4.44, 0.312], [-3.076, 7.103, 0.312], [0.0, 1.776, 0.312], [-1.538, 4.44, 0.312], [0.0, 7.103, 0.312], [3.076, 1.776, 0.312], [1.538, 4.44, 0.312], [3.076, 7.103, 2.199], [6.152, 1.776, 2.199], [4.614, 4.44, 2.199], [-3.076, 7.103, 2.199], [0.0, 1.776, 2.199], [-1.538, 4.44, 2.199], [0.0, 7.103, 2.199], [3.076, 1.776, 2.199], [1.538, 4.44, 2.199], [1.538, 6.215, 2.83], [4.614, 0.888, 2.83], [3.076, 3.552, 2.83], [4.614, 6.215, 2.83], [7.69, 0.888, 2.83], [6.152, 3.552, 2.83], [-1.538, 6.215, 2.83], [1.538, 0.888, 2.83], [0.0, 3.552, 2.83], [1.536, 6.213, 4.727], [4.616, 0.884, 4.728], [3.073, 3.552, 4.729], [4.613, 6.218, 4.717], [7.69, 0.889, 4.728], [6.153, 3.554, 4.732], [-1.54, 6.208, 4.73], [1.534, 0.887, 4.728], [-0.002, 3.552, 4.733], [3.076, 7.101, 5.34], [6.154, 1.778, 5.35], [4.611, 4.447, 5.339], [-3.077, 7.101, 5.343], [-0.003, 1.78, 5.356], [-1.535, 4.436, 5.369], [-0.005, 7.096, 5.351], [3.076, 1.771, 5.341], [1.533, 4.441, 5.357], [4.609, 4.457, 7.227], [3.077, 1.767, 7.22], [-3.078, 7.1, 7.235], [3.077, 7.1, 7.228], [-0.011, 7.091, 7.239], [6.151, 1.78, 7.245], [1.528, 4.441, 7.254], [0.0, 1.782, 7.26], [-1.532, 4.433, 7.286], [4.598, 2.68, 7.831], [1.524, 7.98, 7.833], [6.149, 5.328, 7.858], [-4.613, 7.993, 7.848], [3.06, 5.324, 7.866], [-1.54, 7.989, 7.876], [1.562, 2.662, 7.872], [7.684, 2.651, 7.918], [0.007, 5.338, 7.937], [4.585, 2.719, 9.696], [1.514, 7.971, 9.696], [6.15, 5.328, 9.776], [-4.594, 8.004, 9.725], [-1.543, 7.986, 9.766], [3.048, 5.333, 9.744], [1.613, 2.656, 9.76], [7.681, 2.637, 9.882], [0.01, 5.352, 9.883], [3.048, 7.134, 10.293], [5.977, 1.71, 10.358], [4.604, 4.457, 10.367], [0.118, 1.79, 10.399], [-3.056, 7.102, 10.383], [-1.526, 4.458, 10.412], [3.161, 1.75, 10.503], [1.506, 4.385, 10.517], [-0.005, 7.194, 10.559], [4.549, 7.912, 11.99], [3.093, 5.403, 11.982], [7.605, 2.129, 12.205], [4.753, 1.012, 12.331], [-2.772, 5.227, 12.199], [1.045, 2.923, 12.516], [-2.319, 8.019, 13.105], [4.402, 3.564, 13.17], [2.084, 7.589, 13.195], [-0.703, 4.243, 13.388], [-0.291, 6.474, 13.811], [4.321, 6.468, 14.16], [6.68, 2.802, 14.282], [-0.176, 1.192, 14.711], [2.039, 5.07, 14.697], [4.503, 1.147, 14.997], [-2.607, 5.399, 14.937], [4.429, 3.937, 15.776], [2.188, 7.872, 15.737], [-0.252, 3.904, 15.656], [-2.501, 7.921, 15.738], [-0.146, 6.53, 16.554], [2.137, 2.561, 16.546], [4.437, 6.567, 16.713], [6.746, 2.51, 16.776], [2.145, 5.184, 17.382], [4.42, 1.211, 17.544], [-2.471, 5.182, 17.502], [-0.142, 1.248, 17.361], [-2.474, 7.872, 18.292], [-0.13, 3.889, 18.353], [2.129, 7.85, 18.349], [4.421, 3.867, 18.381], [-0.16, 6.54, 19.221], [2.152, 2.538, 19.22], [4.432, 6.514, 19.273], [6.754, 2.554, 19.3], [-0.156, 1.222, 19.982], [-2.449, 5.22, 20.061], [4.443, 1.202, 20.18], [2.117, 5.186, 20.089], [-2.494, 7.878, 20.823], [-0.23, 3.828, 20.994], [2.18, 7.891, 20.956], [4.498, 3.874, 20.995]]}}], "notes_on_the_results": {"notes": ["the search could add or remove atoms at the chemical potentials given, as if from a reservoir, and the interface energy includes what that gained; had the two crystals been their only source, with pure elements left over, the same cells would give 1.83 J/m², or less if those elements reacted in turn"]}, "run_times": ["structure search with the learned potential PET-MAD, 2 runs (189 to 216 atoms): 710 to 827 s each on 16 vCPUs (AMD EPYC).", "r²SCAN relaxation in our DFT code (216 atoms): 414 s on 16 vCPUs (Intel Xeon).", "r²SCAN single point in our DFT code (216 atoms): 1,050 s on 16 vCPUs (AMD EPYC)."]}